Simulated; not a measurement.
{"formula": "LiBaB9O15", "space_group": "R3c", "property": "band gap under pressure", "method": {"name": "r²SCAN, from cells of slightly less and more volume with the shape and atoms relaxed, at 0 K", "program": "dft", "known_error": "In our tests of r²SCAN on nine mostly stiff crystals without moments, the gap's dE/d ln V was on average 1.0 eV from the measured one and its dE/dP 7 meV per GPa, though a soft crystal's error per GPa can be many times that."}, "notes": ["The remaining notes are on the crystal's structure and ground state.", "The gap in r²SCAN is typically 20 to 30% too narrow, by our tests."], "caution": "Some of these results are doubtful; see the notes after them.", "structure": {"cell": {"a": 11.001, "c": 17.074}, "sites": [["Li", "6a", 0, 0, -0.0001], ["Ba", "6a", 0, 0, 0.2389], ["B", "18b", -0.0014, 0.43, 0.4831], ["B", "18b", 0.0656, 0.2684, 0.4222], ["B", "18b", 0.1296, 0.3984, 0.2111], ["O", "18b", 0.0168, 0.2682, 0.2053], ["O", "18b", 0.079, 0.3972, 0.4273], ["O", "18b", 0.1048, 0.5513, 0.0267], ["O", "18b", 0.1603, 0.4958, 0.1506], ["O", "18b", 0.2184, 0.4405, 0.2729]], "relaxed_in": "r²SCAN", "starting_structure": "a measured one from the Crystallography Open Database"}, "values": {"gap_slope_with_pressure_meV_per_GPa": null, "gap_slope_with_log_volume_eV": null, "least_direct_gap_slope_with_log_volume_eV": null, "hydrostatic_bulk_modulus_GPa": null}, "ground_state": {"method": "r²SCAN", "program": "dft", "energy_above_hull_meV_per_atom": 0, "band_gap_eV": 6.24, "magnetic_order": "none"}, "notes_on_the_results": {"notes": ["Under pressure the structure rearranges, with atoms moving by up to 0.28 Å, so the numbers that follow may be far off, and don't count as results. With 2% less and more volume (steps of 0.02 in ln V), and the shape and atoms relaxed, the pressure changes by +0.89 and −0.98 GPa, which is a bulk modulus of 46.8 GPa. Each 1% of volume changes a by 0.43% and c by 0.14%. The r²SCAN gap changes by +67 meV when squeezed and by −65 meV when stretched, so dE/d ln V is −3.31 eV and dE/dP is 70.6 meV per GPa. The gap stays direct, so the least direct gap has nearly the same slope.", "Its elastic constants didn't settle whether the structure is mechanically stable, and these results are for it with its symmetry kept."]}, "run_times": {"this_property": ["r²SCAN relaxation in a fixed cell, 5 runs (52 atoms, 80 k-points): from 36 s (6 steps) to 78 s (8 steps) on 16 vCPUs (AMD EPYC), summing to 4.6 min.", "r²SCAN single point with band energies, 3 runs (52 atoms, 3×3×3 k-mesh): from 15 s (bands at 8 k-points) to 23 s (bands at 24 k-points) on 16 vCPUs (AMD EPYC), summing to 61 s.", "Together these used 90 vCPU-minutes."]}}